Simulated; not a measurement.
{"formula": "Y4RhAl", "space_group": "F-43m", "property": "phonon-limited electrical resistivity", "method": {"name": "An attempt at harmonic phonons and their coupling to the electrons by linear response in r²SCAN, without spin–orbit coupling, and then at the Boltzmann equation, whose result our own script scales to the converged plasma energy", "program": "dft", "known_error": "In our tests it gave 0.35 to 1.6 times the measured resistivities of 37 compounds, and typically 0.85 times. Those runs had passed the checks that this one failed."}, "notes": ["The DFT code relaxed the crystal again in r²SCAN, where its volume is the same. Linear response gave its harmonic phonons and their coupling to the electrons, on a mesh that stands for a supercell 14 Å wide. The electrons' smearing of 0.4 eV, with which the phonons were calculated, can hide a weak charge-density wave. For the sums over the Fermi surface, the phonons and their coupling were interpolated onto a much denser mesh."], "caution": "Some of these results are doubtful; see the notes after them.", "structure": {"cell": {"a": 13.52}, "sites": [["Y", "16e", 0.1015, 0.1015, 0.1015], ["Y", "24f", 0.3126, 0, 0], ["Y", "24g", 0.5574, 0.25, 0.25], ["Rh", "16e", 0.8921, 0.8921, 0.8921], ["Al", "16e", 0.3275, 0.3275, 0.3275]], "relaxed_in": "r²SCAN", "starting_structure": "a calculated one from the Materials Cloud three-dimensional crystals database, as copied in the data set Massive Atomic Diversity"}, "values": {"resistivity_300K_microohm_cm": null}, "ground_state": {"method": "r²SCAN", "program": "dft", "energy_above_hull_meV_per_atom": 0, "magnetic_order": "none"}, "notes_on_the_results": {"notes": ["No value is given. It is a semimetal or a poor metal, with a plasma energy of 1.3 eV in r²SCAN, whose few carriers depend too much on the functional and the mesh.", "The run's numbers follow all the same. They may be far off.", "By the Boltzmann equation, phonons give a perfect crystal 208 μΩ cm at 300 K.", "Carriers, in r²SCAN: a plasma energy of 1.27 eV, 0.48 states per eV per atom at the Fermi level, and a root mean square speed of 0.18 × 10⁶ m/s. The density of states is averaged over much less than 0.1 eV, and a mean over that range differs from it.", "Scattering: λ = 0.27, and λ_tr = 0.28 with each collision counted by how much it turns the current. Half of λ_tr comes from phonons under 12.5 meV. The lifetime, by Drude's formula, is 14.6 fs.", "In μΩ cm, the resistivity is 1207 λ_tr over the square of the plasma energy in eV, times 0.97 for how fully 300 K excites the phonons, and times 1.01 for the rest: the current favours the states that scatter least, and the bands change within kT of the Fermi level. With only the temperature and the phonons' excitation changed, as in Ziman's formula, it rises by 0.350% per K at 300 K, and falls to 39.2 μΩ cm at 77 K, where that formula errs high. Half of the resistivity at 77 K comes from phonons under 10.9 meV.", "The mean free path, weighted by the current, is 3.06 nm. A square wire 8 nm wide along an edge of the cubic cell would have 265 μΩ cm, if its walls scatter every electron diffusely. That isn't converged, so it isn't among the values.", "By Drude's formula, the resistivity is scaled from the plasma energy on the Fermi surface's mesh to the converged one. The mean free path isn't scaled, and its change with the mesh isn't given. With an eighth of the points on the mesh for the Fermi surface, the resistivity comes out 4% lower, and the wire's differs by 54%. The full mesh's density of states is within 3% of the converged one. The phonons' own mesh wasn't refined. At q = (0.5, 0.5, 0.5) in the reciprocal axes of the cell that is given, where a distortion would double the primitive cell, the phonons are merely interpolated, so an instability there could be missed."]}, "run_times": {"this_property": ["r²SCAN single point (24 atoms, 16 k-points): 19 s on 4 vCPUs (AMD EPYC).", "r²SCAN single point (24 atoms, 6×6×6 k-mesh): 20 s on 16 vCPUs (AMD EPYC).", "r²SCAN relaxation, 2 runs (24 atoms, 4 steps): 13 s (3×3×3 k-mesh) and 16 s (4×4×4 k-mesh) on 16 vCPUs (AMD EPYC).", "r²SCAN DFPT electron–phonon coupling with its ground state, Boltzmann resistivity and Eliashberg equations (24 atoms, 32 k-points, 4-point q-mesh, 864-point fine k- and q-mesh): 6.0 h on 60 vCPUs (Intel Xeon).", "Together these used 361 vCPU-hours."]}}